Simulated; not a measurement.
{"formula": "Mg3ZnO4", "space_group": "Cm", "property": "point defect", "of": {"defect": "Al on Mg's site", "site": ["Mg", "2a", 0.2488, 0, 0.915]}, "method": {"name": "DD-RSH-CAM supercell at one k-point, with the atoms held where r²SCAN left them after a search in PBEsol, and corrected for its size", "program": "VASP 6.6.1, with our DFT code for the band gap and the permittivities, and pydefect 0.10.1 for the correction", "known_error": "Seventeen donors' levels were 0.19 eV from measured ones on average, but the six deeper than 0.1 eV were 0.4 off and the worst 1.7."}, "notes": ["A DX centre isn't ruled out, since the search has missed that deep state of charge −1 in other such donors. Only the nearest neighbours are listed, so longer bonds may be left out.", "The remaining notes are on the crystal's structure and ground state.", "The gap in r²SCAN is typically 20 to 30% too narrow, by our tests."], "caution": "Some of these results are doubtful; see the notes after them.", "structure": {"cell": {"a": 11.656, "b": 3.274, "c": 5.655, "beta": 119}, "sites": [["Mg", "2a", 0, 0, 0], ["Mg", "2a", 0.2488, 0, 0.915], ["Mg", "2a", 0.498, 0, 0.5028], ["Zn", "2a", 0.7461, 0, 0.4172], ["O", "2a", 0.0554, 0, 0.723], ["O", "2a", 0.3032, 0, 0.3046], ["O", "2a", 0.5503, 0, 0.2197], ["O", "2a", 0.8053, 0, 0.8086]], "relaxed_in": "r²SCAN", "starting_structure": "an ordered model of a disordered alloy, made by putting other elements into a structure from the Materials Project or the Crystallography Open Database and relaxing it with the learned potential PET-OMat"}, "values": {"host_band_gap_eV": 6.4, "stable_charges": [1, 0], "transition_levels": [{"charges": "+1/0", "above_valence_band_eV": 6.29, "below_conduction_band_eV": 0.11, "kind": "shallow donor"}]}, "ground_state": {"method": "r²SCAN", "program": "our DFT code", "energy_above_hull_meV_per_atom": 82, "magnetic_order": "none"}, "notes_on_the_results": {"notes": ["Charges from +1 to −1 were calculated, in a supercell of 72 atoms whose images lie 9.8 Å apart. There, at one mean-value k-point, away from Γ, VASP relaxed ten defect structures with PBEsol, and then, with r²SCAN, the best at each charge that the defect held. A relaxation stops, often at its first step in the second functional, once it is predicted to gain under 4 meV more in the first or 8 meV in the second, and that gain is counted. One that runs out of steps may have up to 50 meV left. The size correction (after Kumagai and Oba) uses a static permittivity of 5.9 to 7.2 by axis. Of three sites it is on the one that is lowest at a charge of +1, by 0.01 and 0.04 eV in PBEsol. Its other charges were started only there, and on another site its levels may differ.", "VASP then ran DD-RSH-CAM on two of the defect's structures and on the perfect cell, with the atoms held. Those are the states that were stable in r²SCAN or might become so, and the hybrid hasn't tested any other charge. The valence-band top is the perfect cell's highest level, moved by r²SCAN's step from its k-point to the true top, and the gap of 6.4 eV is DD-RSH-CAM's by our DFT code. DD-RSH-CAM's share of exact exchange falls from 100% at short range to 32% at long range, which is the inverse of the crystal's electronic permittivity, and is half way between at 0.4 Å.", "As the Fermi level rises through the gap, the defect's charge goes from +1 to 0. (+1/0) is shallow: no deeper state of its electron was found, and a hydrogen-like model with a calculated band mass of 0.33 free-electron masses binds it by roughly 0.11 eV. No negative state was found to be stable in the gap.", "Counting from the valence-band top, the study from r²SCAN's energies, in HSE06's gap of 4.3 eV, has (+1/0) shallow, about 0.11 eV from the conduction-band bottom by a hydrogen-like model.", "At a charge of +1, it has 4 O at 1.80 Å, where Mg had 4 O at 1.97 Å.", "In DD-RSH-CAM some of the charge is in a band at a charge of 0, so that state is left out.", "These further numbers aren't settled. A state at a charge of 0 isn't counted, since some of the charge is in a band. If it is counted, then by DD-RSH-CAM's own states, at +1 and 0, (+1/0) lies 0.32 eV below the conduction-band bottom. The energy of so spread an electron depends on the cell. At its one k-point, the perfect crystal's lowest empty level lies 0.69 eV above the conduction-band bottom, and the electron gains up to 0.60 eV by exchange with itself.", "A shallow level's depth isn't the hybrid's own, since the model takes its mass and permittivity from the study in r²SCAN. In our tests on nine oxides of Zn, Cd or main-group metals, DD-RSH-CAM's gap was always wider than the measured one, by 0.7 eV on average. So this gap may be too wide, and levels may lie nearer one edge or both than is given.", "The remaining notes are on the crystal's structure and ground state.", "Another structure of this formula, one from the Materials Project in space group Pm-3m, lies 60 meV per atom below the crystal."]}, "run_times": {"this_property": ["Our DFT code, r²SCAN DFPT permittivity and Born charges with their ground state (8 atoms, 96 k-points, further k-points of its own for the field's response): 8 s on 16 vCPUs (AMD EPYC).", "Our DFT code, RPA@r²SCAN dielectric matrix at one q-point with its ground state (8 atoms, 6 k-points, 847 empty bands, 150 eV screening cutoff): 17 s on 4 vCPUs (AMD EPYC).", "Our DFT code, DD-RSH-CAM single point (8 atoms, 48 k-points): 21 s on 16 vCPUs (AMD EPYC).", "Our DFT code, r²SCAN single point (8 atoms, 96 k-points): 5 s on 4 vCPUs (AMD EPYC).", "Our DFT code, HSE06 single point (8 atoms, 48 k-points): 14 s on 16 vCPUs (AMD EPYC).", "Our DFT code, r²SCAN single point with band energies (8 atoms, 225 k-points, bands at 4 k-points): 7 s on 4 vCPUs (AMD EPYC).", "Our DFT code, r²SCAN DFPT Γ-point phonons, permittivity and Born charges with their ground state (8 atoms, 96 k-points, further k-points of its own for the field's response): 18 s on 16 vCPUs (Intel Xeon).", "pydefect, finite-size charge corrections, 10 runs: 2 to 3 s each on 4 vCPUs, summing to 23 s.", "Its runs, timed or not, include those on the perfect crystal, and the semilocal search for the defect's structures."]}}